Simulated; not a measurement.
{"material": "amorphous SiO₂/largely crystalline HfO₂ with an oxide layer of 50% Eu and 50% Lu, at 10.9×10¹⁴ cations/cm²", "family": "thinner and thicker dipole layers between amorphous silica and largely crystalline hafnia", "design": {"dopant": "Eu", "codopant": "Lu", "share": 50, "cations": 12}, "added_cations_1e14_per_cm2": {"Eu": 5.44, "Lu": 5.44}, "method": "Learned potentials made this structure. NEP89 quenched the two films, and PET-MAD relaxed them, and then, with every mass set to 25 u, melted the middle of the stack at 5000 K, held it at 3200 K for 4.5 ps, cooled it to 1400 K in 9 ps and then to 100 K, and relaxed it. r²SCAN in VASP at 420 eV (PAW, Γ point, dipole correction) then relaxed it for up to 12 steps, towards 0.12 eV/Å. Atoms tagged 0 stayed where the potentials put them, and those tagged 2 moved as one body. A threshold shift is the vacuum step of a blank, which is the same stack with a layer of HfO₂, less this stack's. The learned potential is poor for open 4f shells, so it melted Y in place of Eu, and only the DFT relaxation tells the two apart. There Eu is trivalent, with its 4f electrons held in the core, so their levels are left out of the gap. Our DFT code has no PAW file of Eu, Gd or Yb with 4f in the core, so VASP calculated these cells. The undoped ones are our DFT code's. The blank's layer has as many cations as this one. What HSE06 adds to the blank is taken from a blank with eight. No cell was tested for whether bonds still join the silica to the hafnia.", "check_against_measurements": "At this dose the method failed its check. With La, Al and Y, mean shifts from the blank were 0.37 V off, where predicting no shift gives 0.29, though the three came out in the measured order. From the stack with no layer, which wasn't the check's zero, they were 0.20 V off. The measured values were interpolated or scaled from other doses, and the other elements and quantities are unchecked at this one. No measured shift was compared for Eu. No measured shift was compared for Lu.", "limits": "There is no silicon channel, gate metal or fixed charge, and the layer was put at the interface by hand. The potentials have no explicit long-range electrostatics. PET-MAD's energies favour large dipoles more than r²SCAN's do, so it probably exaggerates differences between layers. The slab's free faces can set its gap. The melt's height is fixed by an assumed volume for each oxide, which the added thickness mostly repeats.", "note": "This is one small glass. Its step scatters from glass to glass by 0.6 to 1.2 V, depending on the layer, so only the mean of many is a prediction. A state's shares are of its weight inside VASP's PAW spheres, and another division would give other shares.", "zero_of_the_shifts": "The blank only adds HfO₂ to HfO₂, which should shift nothing, yet its vacuum step lies 0.41 ± 0.05 V from that of the stack with no layer, for an unknown cause. So the zero of these shifts is unsure by about that much, and those from the blank were mostly more negative than the measured ones.", "threshold_shift_of_all_cells_V": {"mean": -0.545, "standard_error": 0.083, "cells": 128, "mean_from_the_stack_with_no_layer": -0.135}, "r2SCAN": {"vacuum_step_hafnia_less_silica_eV": 0.967, "slab_gap_eV": 2.76, "highest_filled_state_shares": {"Si": 0.0, "O": 0.95, "Hf": 0.05, "Eu": 0.0, "Lu": 0.0}, "lowest_empty_state_shares": {"Si": 0.32, "O": 0.52, "Hf": 0.0, "Eu": 0.15, "Lu": 0.01}, "threshold_shift_V": -2.789, "largest_force_left_eV_per_angstrom": 0.192, "dopants": {"Eu": {"effective_coordination_number": 5.14, "oxygen_bond_angstrom": 2.307, "share_of_its_oxygens_on_Si": 0.38, "share_of_its_oxygens_on_Hf": 0.52}, "Lu": {"effective_coordination_number": 5.0, "oxygen_bond_angstrom": 2.174, "share_of_its_oxygens_on_Si": 0.23, "share_of_its_oxygens_on_Hf": 0.65}}, "Si_O_Si_bridges": 42, "oxygens_on_one_Si": 12, "O_O_bonds": 0}, "structure_from_the_learned_potentials": {"cell_angstrom": [10.5, 10.5, 31.0], "elements": "Si Si Si O O O O O Si O O O O O O O O O Si O Si O O O Si O O O O O Si O Si O O Si Si O Si Si Si O O O Si O O O Si O O Si O Si Si O O O O O O O O Si O O O Si Si O Si Si Hf O O Hf Hf O Hf O O O O O O Hf O Hf O Hf Hf O O Hf Hf O O O O Hf O O Hf O O O O Hf Hf Hf O Hf O O O O O Hf O O O O O Hf O Hf Hf O Hf O O O Hf O Hf O O O O O Hf O O O Eu O O Lu Lu O O O O Eu O O Lu Eu Lu O O Eu Lu O O O O Lu O Eu O Eu O O", "tags": "101000110010010110110100101010110101100011110110011011010001100101011000122122212221121222221212122211121121112211112121112121221111222221211121111111111111111111111111111111", "positions_angstrom": [[2.821, 6.432, 15.017], [5.356, 6.507, 6.095], [5.207, 2.533, 9.26], [4.18, 5.397, 5.934], [1.628, 4.806, 5.862], [1.114, 8.47, 8.029], [4.947, 1.915, 10.748], [3.584, 3.54, 12.471], [8.049, 5.33, 6.307], [6.78, 2.412, 8.76], [1.329, 10.029, 12.824], [6.089, 2.103, 6.243], [2.906, 4.525, 8.158], [8.146, 1.897, 14.236], [0.042, 10.028, 6.23], [8.47, 3.356, 11.879], [5.106, 5.756, 12.318], [6.75, 5.894, 5.502], [3.508, 5.402, 9.334], [4.227, 5.822, 15.659], [1.043, 8.726, 6.437], [5.5, 7.826, 10.046], [2.514, 9.02, 5.878], [9.442, 9.755, 8.563], [0.302, 1.666, 9.793], [4.476, 9.098, 7.781], [2.935, 8.078, 14.94], [7.927, 3.803, 6.815], [7.447, 4.541, 15.959], [8.487, 1.21, 7.012], [9.584, 4.131, 11.005], [1.615, 1.104, 10.567], [0.017, 8.71, 9.187], [10.342, 5.176, 11.942], [3.513, 2.834, 6.221], [1.888, 10.127, 11.258], [8.426, 0.06, 11.236], [0.571, 7.324, 5.776], [4.574, 1.642, 6.594], [4.758, 7.742, 8.615], [4.69, 2.384, 12.368], [9.46, 1.006, 10.438], [7.238, 0.39, 16.42], [4.365, 1.012, 13.11], [0.358, 5.767, 6.215], [0.126, 3.239, 10.156], [0.781, 9.207, 10.484], [5.62, 6.753, 7.678], [9.351, 6.058, 8.741], [2.944, 5.433, 10.827], [8.729, 5.001, 9.845], [4.083, 9.208, 6.2], [4.928, 4.249, 9.46], [9.606, 6.362, 12.82], [9.804, 0.37, 7.434], [9.691, 7.374, 9.579], [4.896, 7.964, 5.476], [0.142, 5.61, 7.836], [4.504, 1.344, 8.199], [4.586, 3.409, 19.877], [9.574, 6.045, 14.379], [0.369, 1.413, 8.139], [4.37, 0.25, 5.776], [3.604, 5.173, 12.331], [9.456, 5.36, 5.48], [9.162, 9.971, 12.579], [3.315, 7.041, 8.781], [10.476, 9.176, 13.179], [7.564, 2.391, 12.84], [8.207, 6.273, 7.627], [3.06, 4.377, 6.535], [7.349, 2.369, 7.224], [4.576, 4.782, 21.479], [9.89, 5.203, 25.468], [6.394, 8.01, 25.523], [8.137, 10.184, 21.275], [1.144, 9.161, 25.092], [9.892, 10.453, 25.469], [8.141, 3.91, 25.097], [8.094, 6.568, 12.27], [1.142, 7.691, 23.702], [1.141, 5.166, 23.51], [2.891, 5.203, 25.464], [9.848, 1.064, 21.855], [4.808, 8.724, 19.616], [2.892, 1.327, 23.994], [8.045, 6.254, 19.788], [8.144, 9.16, 25.097], [6.389, 2.76, 25.524], [6.391, 1.324, 23.999], [1.142, 3.911, 25.092], [8.14, 2.439, 23.71], [4.783, 6.074, 19.971], [2.893, 6.577, 23.994], [8.181, 5.036, 21.473], [4.651, 10.416, 23.511], [6.437, 9.017, 21.619], [2.893, 8.013, 25.519], [4.648, 5.167, 23.512], [4.643, 3.91, 25.094], [0.928, 6.27, 19.732], [2.844, 6.241, 21.885], [1.269, 10.164, 21.173], [8.143, 7.69, 23.708], [8.161, 1.144, 19.823], [9.484, 3.459, 17.513], [8.141, 5.164, 23.514], [0.972, 5.087, 21.411], [9.752, 7.343, 15.909], [9.826, 2.355, 20.298], [4.645, 7.691, 23.706], [9.89, 1.324, 23.997], [9.904, 9.166, 21.045], [9.836, 6.313, 21.901], [1.04, 1.202, 19.811], [6.46, 6.344, 21.902], [8.142, 10.414, 23.514], [6.439, 2.439, 20.051], [6.392, 5.201, 25.471], [7.796, 7.917, 15.665], [6.336, 6.194, 17.654], [5.925, 9.298, 13.64], [1.141, 10.416, 23.51], [2.635, 2.6, 19.898], [9.895, 8.012, 25.52], [4.702, 10.225, 21.296], [4.646, 9.161, 25.095], [1.14, 2.44, 23.703], [7.932, 4.881, 18.076], [1.555, 8.99, 19.464], [6.387, 1.094, 21.814], [9.852, 3.76, 21.774], [6.394, 6.574, 23.998], [4.643, 2.441, 23.704], [9.892, 6.576, 23.996], [6.393, 10.451, 25.473], [2.894, 10.453, 25.462], [6.588, 3.17, 18.042], [2.89, 2.763, 25.518], [2.708, 3.819, 21.479], [6.402, 7.52, 20.212], [2.991, 9.108, 21.604], [9.893, 2.762, 25.521], [0.841, 3.703, 19.784], [5.946, 10.013, 17.992], [3.039, 1.118, 21.514], [0.044, 7.683, 12.591], [2.966, 7.478, 20.154], [4.088, 9.823, 14.528], [7.286, 1.035, 11.941], [1.446, 6.214, 15.901], [7.695, 8.919, 19.373], [3.013, 6.759, 18.067], [6.622, 6.107, 10.91], [5.188, 0.822, 19.538], [2.707, 3.599, 18.045], [6.413, 6.237, 15.531], [0.878, 4.847, 17.826], [7.785, 9.859, 14.681], [8.242, 3.722, 19.856], [9.474, 6.176, 17.544], [5.509, 9.865, 11.481], [7.933, 2.487, 16.357], [6.406, 3.82, 21.587], [0.125, 8.501, 17.305], [3.383, 9.637, 11.213], [2.695, 5.82, 13.491], [9.935, 7.855, 19.3], [7.49, 9.499, 10.551], [4.398, 5.056, 17.968], [6.089, 3.067, 12.892], [2.306, 8.568, 17.254], [4.178, 9.862, 16.616], [10.037, 9.147, 14.728]]}, "structure_after_r2SCAN": {"cell_angstrom": [10.5, 10.5, 31.0], "elements": "Si Si Si O O O O O Si O O O O O O O O O Si O Si O O O Si O O O O O Si O Si O O Si Si O Si Si Si O O O Si O O O Si O O Si O Si Si O O O O O O O O Si O O O Si Si O Si Si Hf O O Hf Hf O Hf O O O O O O Hf O Hf O Hf Hf O O Hf Hf O O O O Hf O O Hf O O O O Hf Hf Hf O Hf O O O O O Hf O O O O O Hf O Hf Hf O Hf O O O Hf O Hf O O O O O Hf O O O Eu O O Lu Lu O O O O Eu O O Lu Eu Lu O O Eu Lu O O O O Lu O Eu O Eu O O", "tags": "101000110010010110110100101010110101100011110110011011010001100101011000122122212221121222221212122211121121112211112121112121221111222221211121111111111111111111111111111111", "positions_angstrom": [[2.91, 6.627, 14.881], [5.356, 6.507, 6.095], [5.205, 2.552, 9.249], [4.18, 5.397, 5.934], [1.628, 4.806, 5.862], [1.114, 8.47, 8.029], [4.944, 1.964, 10.734], [3.608, 3.58, 12.5], [8.049, 5.33, 6.307], [6.78, 2.412, 8.76], [1.406, 10.129, 12.727], [6.089, 2.103, 6.243], [2.906, 4.525, 8.158], [8.203, 1.957, 14.164], [0.042, 10.028, 6.23], [8.565, 3.438, 11.873], [5.092, 5.808, 12.313], [6.75, 5.894, 5.502], [3.518, 5.4, 9.33], [4.296, 5.978, 15.505], [1.043, 8.726, 6.437], [5.53, 7.837, 10.02], [2.514, 9.02, 5.878], [9.442, 9.755, 8.563], [0.359, 1.721, 9.769], [4.476, 9.098, 7.781], [3.11, 8.243, 14.698], [7.927, 3.803, 6.815], [7.476, 4.636, 15.814], [8.487, 1.21, 7.012], [9.67, 4.189, 10.982], [1.693, 1.167, 10.494], [0.017, 8.71, 9.187], [10.44, 5.278, 11.848], [3.513, 2.834, 6.221], [1.951, 10.182, 11.165], [8.491, 0.117, 11.198], [0.571, 7.324, 5.776], [4.574, 1.642, 6.594], [4.758, 7.742, 8.615], [4.731, 2.448, 12.346], [9.522, 1.068, 10.407], [7.311, 0.508, 16.268], [4.439, 1.068, 13.082], [0.358, 5.767, 6.215], [0.199, 3.297, 10.116], [0.795, 9.28, 10.435], [5.62, 6.753, 7.678], [9.351, 6.058, 8.741], [2.948, 5.416, 10.811], [8.756, 4.987, 9.819], [4.083, 9.208, 6.2], [4.936, 4.261, 9.42], [9.724, 6.443, 12.778], [9.804, 0.37, 7.434], [9.699, 7.373, 9.574], [4.896, 7.964, 5.476], [0.142, 5.61, 7.836], [4.504, 1.344, 8.199], [4.638, 3.479, 19.766], [9.75, 6.103, 14.324], [0.369, 1.413, 8.139], [4.37, 0.25, 5.776], [3.597, 5.211, 12.325], [9.456, 5.36, 5.48], [9.234, 10.059, 12.546], [3.315, 7.041, 8.781], [10.574, 9.273, 13.122], [7.627, 2.457, 12.776], [8.207, 6.273, 7.627], [3.06, 4.377, 6.535], [7.349, 2.369, 7.224], [4.615, 4.858, 21.345], [9.953, 5.3, 25.3], [6.456, 8.107, 25.355], [8.207, 10.288, 21.151], [1.206, 9.258, 24.924], [9.955, 10.55, 25.301], [8.204, 4.008, 24.929], [8.191, 6.622, 12.261], [1.205, 7.788, 23.534], [1.203, 5.264, 23.342], [2.953, 5.3, 25.295], [9.874, 1.176, 21.687], [4.869, 8.786, 19.509], [2.955, 1.425, 23.825], [8.113, 6.33, 19.641], [8.207, 9.257, 24.928], [6.452, 2.858, 25.356], [6.454, 1.421, 23.831], [1.204, 4.008, 24.923], [8.202, 2.537, 23.542], [4.874, 6.15, 19.844], [2.955, 6.674, 23.825], [8.249, 5.122, 21.331], [4.713, 10.514, 23.343], [6.499, 9.133, 21.47], [2.956, 8.11, 25.351], [4.71, 5.265, 23.344], [4.705, 4.008, 24.926], [0.986, 6.349, 19.616], [2.913, 6.316, 21.726], [1.338, 10.249, 21.049], [8.205, 7.787, 23.539], [8.187, 1.22, 19.657], [9.486, 3.518, 17.409], [8.204, 5.261, 23.345], [1.029, 5.149, 21.271], [9.857, 7.436, 15.849], [9.875, 2.443, 20.124], [4.707, 7.789, 23.537], [9.952, 1.422, 23.828], [9.972, 9.275, 20.928], [9.893, 6.401, 21.731], [1.093, 1.269, 19.68], [6.551, 6.453, 21.754], [8.204, 10.512, 23.346], [6.489, 2.535, 19.968], [6.454, 5.298, 25.302], [7.91, 8.009, 15.53], [6.449, 6.326, 17.519], [6.058, 9.395, 13.624], [1.203, 10.514, 23.341], [2.692, 2.649, 19.777], [9.958, 8.11, 25.352], [4.754, 10.3, 21.183], [4.708, 9.258, 24.926], [1.202, 2.537, 23.534], [8.011, 4.977, 17.968], [1.617, 9.042, 19.371], [6.458, 1.206, 21.666], [9.911, 3.849, 21.595], [6.456, 6.672, 23.829], [4.705, 2.539, 23.536], [9.954, 6.673, 23.827], [6.455, 10.548, 25.304], [2.956, 10.551, 25.294], [6.612, 3.297, 17.909], [2.953, 2.86, 25.349], [2.76, 3.901, 21.324], [6.471, 7.599, 20.097], [3.057, 9.192, 21.472], [9.955, 2.86, 25.353], [0.913, 3.763, 19.642], [6.105, 10.123, 17.949], [3.086, 1.201, 21.378], [0.119, 7.786, 12.508], [3.054, 7.552, 20.044], [4.258, 9.959, 14.55], [7.353, 1.123, 11.848], [1.533, 6.569, 15.788], [7.799, 8.971, 19.28], [3.031, 6.742, 17.977], [6.674, 6.101, 10.919], [5.208, 0.932, 19.451], [2.79, 3.57, 17.895], [6.495, 6.369, 15.452], [1.027, 4.976, 17.723], [7.917, 9.936, 14.624], [8.278, 3.797, 19.724], [9.533, 6.221, 17.395], [5.564, 9.896, 11.464], [7.95, 2.604, 16.271], [6.46, 3.932, 21.446], [0.11, 8.583, 17.279], [3.427, 9.67, 11.028], [2.651, 5.886, 13.429], [9.98, 7.92, 19.268], [7.58, 9.534, 10.512], [4.534, 5.03, 17.857], [6.15, 3.143, 12.793], [2.345, 8.645, 17.184], [4.303, 9.912, 16.577], [10.173, 9.249, 14.675]]}, "run_times": ["melt and quench of 2 cells with the learned potential PET-MAD, 64 runs (174 atoms): 2,977 to 5,186 s each on 4 vCPUs (AMD EPYC, Intel Xeon).", "r²SCAN relaxation in VASP, 128 runs (174 atoms): 2,202 to 7,858 s each on 16 vCPUs (AMD EPYC, Intel Xeon).", "HSE06 single point in VASP, 4 runs (174 atoms): 1,638 to 2,605 s each on 16 vCPUs (AMD EPYC, Intel Xeon)."]}